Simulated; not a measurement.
{"material": "GaN/Al₀.₁₂₅Ga₀.₈₇₅N on GaN(10−10)", "family": "junctions of wurtzite nitrides and oxides", "design": {"substrate": "GaN", "face": "10-10", "first": "GaN", "second": "Al0.125Ga0.875N"}, "junction": "GaN/Al₀.₁₂₅Ga₀.₈₇₅N on GaN(10−10)", "substrate": "GaN", "face": "10-10", "method": "VASP. Each layer is strained to the substrate's lattice and relaxed in r²SCAN+rVV10. Its band edges are HSE06's, plus the shift that spin–orbit coupling gives the valence edge in r²SCAN. A superlattice of the two, relaxed in r²SCAN, lines them up. An alloy's conduction edge is the centre of its lowest unfolded valley.", "check_against_measurements": {"summary": "Against ten measured wurtzite junctions, all with GaN or ZnO as one side, changes in the barrier for holes were worse than predicting none. That comes from ScAlN on GaN, which missed a second-hand value (Jin et al., 2020, as quoted by Lonergan et al., 2026) by 0.79 eV. Our DFT code gives the same barrier within 0.01, and the cause is unchecked. Scandium was left out of these rules after that was seen. The other nine missed by 0.07 on average, where their measured barriers average only 0.11 and none is over 0.25, so they miss the bar too. Of four barriers for electrons, two came out at about half the measured value, and one at over twice it. Larger barriers are unchecked, and the gaps weren't scored.", "properties": {"barrier for electrons": {"bar": "missed, with only four measured junctions against the six needed, which were 0.18 eV off on barriers that average 0.33", "least_change_taken_as_resolved": "0.35 eV"}, "barrier for holes": {"bar": "missed, with an error in a change of 0.25 eV, or 0.09 without one junction with scandium, where predicting no change has 0.17 and the bar is half of that", "least_change_taken_as_resolved": "0.35 eV"}}, "failed": {"barrier for holes, counting one junction with scandium, which was then left out of the family": "an error in a change of 0.25 eV, against a bar of 0.09 and 0.17 for predicting no change"}}, "limits": "The atoms are at rest and the interfaces abrupt. Each layer is taken as coherent and uniform, whether or not it could be grown so. This method's gaps are mostly too small, by up to about 0.3 eV in cubic III–V compounds, 0.5 in cubic II–VI ones and 0.9 in ZnO, so it can close a narrow gap that is really open. An alloy's small cell can split its top valence bands without any strain, which lifts its valence edge. The small cell also mixes the valleys, so the conduction edge can lie 0.3 eV above the cell's lowest level, and is then uncertain by about 0.1.", "definition": "A barrier is the step in energy that a carrier meets in passing from the first layer into the second, as the mean of the superlattice's two interfaces. For electrons it is the second layer's conduction edge less the first's, and for holes the first layer's valence edge less the second's.", "barriers_eV": {"HSE06": {"electrons": 0.124, "holes": 0.069}, "HSE06 with spin–orbit coupling": {"electrons": 0.124, "holes": 0.071}}, "alignment_as_calculated": "of type I, with both carriers in the first layer, though its smaller barrier is near enough to zero for the method's error to change the type", "first_layer": {"material": "GaN", "cell": "four atoms", "unstrained_a_by_Vegards_law_A": 3.182, "mean_strain_in_plane_percent": 0.0, "strain_along_growth_axis_percent": -0.0, "mean_tensile_stress_in_plane_GPa": 0.0, "mean_bond_lengths_A": {"Ga–N": 1.947}, "band_gap_eV": {"HSE06": 3.224, "HSE06 with spin–orbit coupling": 3.222}, "HSE06_valleys_above_conduction_edge_eV": {"Γ": [-0.0], "U": [2.18, 2.18, 2.18], "K": [3.11], "M": [3.15, 3.15, 3.15]}, "r2SCAN_splitting_of_top_two_valence_bands_eV": 0.004, "structure_before_relaxing": {"cell_A": [[5.181, 0.0, 0.0], [0.0, 3.182, 0.0], [0.0, -1.591, 2.756]], "symbols": ["Ga", "N", "Ga", "N"], "positions_A": [[1.295, 0.0, 1.837], [3.238, 0.0, 1.837], [3.886, 1.591, 0.919], [0.648, 1.591, 0.919]]}, "structure_after_relaxing": {"cell_A": [[5.181, 0.0, 0.0], [0.0, 3.182, 0.0], [0.0, -1.591, 2.756]], "symbols": ["Ga", "N", "Ga", "N"], "positions_A": [[1.291, 0.0, 1.837], [3.243, 0.0, 1.837], [3.881, 1.591, 0.919], [0.652, 1.591, 0.919]]}}, "second_layer": {"material": "Al0.125Ga0.875N", "cell": "one special quasirandom structure of 32 atoms", "unstrained_a_by_Vegards_law_A": 3.172, "mean_strain_in_plane_percent": 0.41, "strain_along_growth_axis_percent": -0.27, "mean_tensile_stress_in_plane_GPa": 1.6, "mean_bond_lengths_A": {"Al–N": 1.899, "Ga–N": 1.949}, "band_gap_eV": {"HSE06": 3.417, "HSE06 with spin–orbit coupling": 3.418}, "HSE06_valleys_above_conduction_edge_eV": {"Γ": [0.0], "U": [2.02, 2.0, 2.02], "K": [2.81], "M": [3.0, 2.91, 3.0]}, "r2SCAN_splitting_of_top_two_valence_bands_by_strain_and_the_cells_low_symmetry_eV": 0.039, "structure_before_relaxing": {"cell_A": [[10.362, 0.0, 0.0], [0.0, 6.364, 0.0], [0.0, -3.182, 5.481]], "symbols": ["Al", "N", "Ga", "N", "Ga", "N", "Al", "N", "Ga", "N", "Ga", "N", "Ga", "N", "Ga", "N", "Ga", "N", "Ga", "N", "Ga", "N", "Ga", "N", "Ga", "N", "Ga", "N", "Ga", "N", "Ga", "N"], "positions_A": [[1.295, 0.0, 1.827], [3.238, 0.0, 1.827], [3.886, 1.591, 0.913], [0.648, 1.591, 0.913], [1.295, -1.591, 4.567], [3.238, -1.591, 4.567], [3.886, 0.0, 3.654], [0.648, 0.0, 3.654], [1.295, 3.182, 1.827], [3.238, 3.182, 1.827], [3.886, 4.773, 0.913], [0.648, 4.773, 0.913], [1.295, 1.591, 4.567], [3.238, 1.591, 4.567], [3.886, 3.182, 3.654], [0.648, 3.182, 3.654], [6.476, 0.0, 1.827], [8.419, 0.0, 1.827], [9.067, 1.591, 0.913], [5.829, 1.591, 0.913], [6.476, -1.591, 4.567], [8.419, -1.591, 4.567], [9.067, 0.0, 3.654], [5.829, 0.0, 3.654], [6.476, 3.182, 1.827], [8.419, 3.182, 1.827], [9.067, 4.773, 0.913], [5.829, 4.773, 0.913], [6.476, 1.591, 4.567], [8.419, 1.591, 4.567], [9.067, 3.182, 3.654], [5.829, 3.182, 3.654]]}, "structure_after_relaxing": {"cell_A": [[10.362, 0.0, 0.0], [0.0, 6.364, 0.0], [0.0, -3.182, 5.479]], "symbols": ["Al", "N", "Ga", "N", "Ga", "N", "Al", "N", "Ga", "N", "Ga", "N", "Ga", "N", "Ga", "N", "Ga", "N", "Ga", "N", "Ga", "N", "Ga", "N", "Ga", "N", "Ga", "N", "Ga", "N", "Ga", "N"], "positions_A": [[1.3, 0.0, 1.828], [3.205, -0.0, 1.865], [3.873, 1.584, 0.917], [0.676, 1.553, 0.935], [1.302, -1.588, 4.564], [3.26, -1.557, 4.544], [3.866, -0.0, 3.647], [0.67, 0.0, 3.615], [1.291, 3.182, 1.824], [3.24, 3.182, 1.824], [3.873, 4.78, 0.917], [0.676, 4.811, 0.935], [1.302, 1.588, 4.564], [3.26, 1.557, 4.544], [3.882, 3.182, 3.656], [0.654, 3.182, 3.659], [6.465, 0.0, 1.833], [8.416, -0.0, 1.826], [9.074, 1.586, 0.915], [5.827, 1.589, 0.917], [6.463, -1.582, 4.562], [8.422, -1.586, 4.563], [9.076, -0.0, 3.65], [5.769, 0.0, 3.653], [6.473, 3.182, 1.823], [8.431, 3.182, 1.82], [9.074, 4.778, 0.915], [5.827, 4.775, 0.917], [6.463, 1.582, 4.562], [8.422, 1.586, 4.563], [9.063, 3.182, 3.656], [5.836, 3.182, 3.656]]}}, "superlattice_before_relaxing": {"cell_A": [[10.362, 0.0, 0.0], [0.0, 6.364, 0.0], [0.0, 0.0, 21.981]], "symbols": ["Ga", "N", "Ga", "N", "Ga", "N", "Ga", "N", "Ga", "N", "Ga", "N", "Ga", "N", "Ga", "N", "Ga", "N", "Ga", "N", "Ga", "N", "Ga", "N", "Ga", "N", "Ga", "N", "Ga", "N", "Ga", "N", "Ga", "N", "Ga", "N", "Ga", "N", "Ga", "N", "Ga", "N", "Ga", "N", "Ga", "N", "Ga", "N", "Ga", "N", "Ga", "N", "Ga", "N", "Ga", "N", "Ga", "N", "Ga", "N", "Ga", "N", "Ga", "N", "Al", "N", "Ga", "N", "Ga", "N", "Al", "N", "Ga", "N", "Ga", "N", "Ga", "N", "Ga", "N", "Ga", "N", "Ga", "N", "Ga", "N", "Ga", "N", "Ga", "N", "Ga", "N", "Ga", "N", "Ga", "N", "Al", "N", "Ga", "N", "Ga", "N", "Al", "N", "Ga", "N", "Ga", "N", "Ga", "N", "Ga", "N", "Ga", "N", "Ga", "N", "Ga", "N", "Ga", "N", "Ga", "N", "Ga", "N", "Ga", "N", "Ga", "N"], "positions_A": [[1.291, 0.0, 1.837], [3.243, -0.0, 1.837], [3.881, 1.591, 0.919], [0.652, 1.591, 0.919], [1.291, 4.773, 4.593], [3.243, 4.773, 4.593], [3.881, 6.364, 3.674], [0.652, 0.0, 3.674], [1.291, 3.182, 7.348], [3.243, 3.182, 7.348], [3.881, 4.773, 6.43], [0.652, 4.773, 6.43], [1.291, 1.591, 10.104], [3.243, 1.591, 10.104], [3.881, 3.182, 9.185], [0.652, 3.182, 9.186], [1.291, 3.182, 1.837], [3.243, 3.182, 1.837], [3.881, 4.773, 0.919], [0.652, 4.773, 0.919], [1.291, 1.591, 4.593], [3.243, 1.591, 4.593], [3.881, 3.182, 3.674], [0.652, 3.182, 3.674], [1.291, 0.0, 7.348], [3.243, -0.0, 7.348], [3.881, 1.591, 6.43], [0.652, 1.591, 6.43], [1.291, 4.773, 10.104], [3.243, 4.773, 10.104], [3.881, 6.364, 9.185], [0.652, -0.0, 9.186], [6.472, 0.0, 1.837], [8.424, -0.0, 1.837], [9.062, 1.591, 0.919], [5.833, 1.591, 0.919], [6.472, 4.773, 4.593], [8.424, 4.773, 4.593], [9.062, 6.364, 3.674], [5.833, 0.0, 3.674], [6.472, 3.182, 7.348], [8.424, 3.182, 7.348], [9.062, 4.773, 6.43], [5.833, 4.773, 6.43], [6.472, 1.591, 10.104], [8.424, 1.591, 10.104], [9.062, 3.182, 9.185], [5.833, 3.182, 9.186], [6.472, 3.182, 1.837], [8.424, 3.182, 1.837], [9.062, 4.773, 0.919], [5.833, 4.773, 0.919], [6.472, 1.591, 4.593], [8.424, 1.591, 4.593], [9.062, 3.182, 3.674], [5.833, 3.182, 3.674], [6.472, 0.0, 7.348], [8.424, -0.0, 7.348], [9.062, 1.591, 6.43], [5.833, 1.591, 6.43], [6.472, 4.773, 10.104], [8.424, 4.773, 10.104], [9.062, 6.364, 9.185], [5.833, -0.0, 9.186], [1.3, -0.0, 12.851], [3.205, -0.0, 12.887], [3.873, 1.584, 11.94], [0.676, 1.553, 11.957], [1.302, 4.776, 15.587], [3.26, 4.807, 15.566], [3.866, -0.0, 14.67], [0.67, 0.0, 14.637], [1.291, 3.182, 12.846], [3.24, 3.182, 12.847], [3.873, 4.78, 11.94], [0.676, 4.811, 11.957], [1.302, 1.588, 15.587], [3.26, 1.557, 15.566], [3.882, 3.182, 14.678], [0.654, 3.182, 14.681], [6.465, -0.0, 12.855], [8.416, 6.364, 12.848], [9.074, 1.586, 11.937], [5.827, 1.589, 11.94], [6.463, 4.782, 15.584], [8.422, 4.778, 15.586], [9.076, 6.364, 14.673], [5.769, -0.0, 14.675], [6.473, 3.182, 12.846], [8.431, 3.182, 12.842], [9.074, 4.778, 11.937], [5.827, 4.775, 11.94], [6.463, 1.582, 15.584], [8.422, 1.586, 15.586], [9.063, 3.182, 14.678], [5.836, 3.182, 14.678], [1.3, 3.182, 18.33], [3.205, 3.182, 18.366], [3.873, 4.766, 17.419], [0.676, 4.735, 17.436], [1.302, 1.594, 21.066], [3.26, 1.625, 21.045], [3.866, 3.182, 20.149], [0.67, 3.182, 20.117], [1.291, 0.0, 18.325], [3.24, -0.0, 18.326], [3.873, 1.598, 17.419], [0.676, 1.629, 17.436], [1.302, 4.77, 21.066], [3.26, 4.739, 21.045], [3.882, 6.364, 20.157], [0.654, -0.0, 20.16], [6.465, 3.182, 18.334], [8.416, 3.182, 18.327], [9.074, 4.768, 17.416], [5.827, 4.771, 17.419], [6.463, 1.6, 21.063], [8.422, 1.596, 21.065], [9.076, 3.182, 20.152], [5.769, 3.182, 20.154], [6.473, 0.0, 18.325], [8.431, -0.0, 18.321], [9.074, 1.596, 17.416], [5.827, 1.593, 17.419], [6.463, 4.764, 21.063], [8.422, 4.768, 21.065], [9.063, 6.364, 20.157], [5.836, 0.0, 20.157]]}, "superlattice_after_relaxing": {"cell_A": [[10.362, 0.0, 0.0], [0.0, 6.364, 0.0], [0.0, 0.0, 21.981]], "symbols": ["Ga", "N", "Ga", "N", "Ga", "N", "Ga", "N", "Ga", "N", "Ga", "N", "Ga", "N", "Ga", "N", "Ga", "N", "Ga", "N", "Ga", "N", "Ga", "N", "Ga", "N", "Ga", "N", "Ga", "N", "Ga", "N", "Ga", "N", "Ga", "N", "Ga", "N", "Ga", "N", "Ga", "N", "Ga", "N", "Ga", "N", "Ga", "N", "Ga", "N", "Ga", "N", "Ga", "N", "Ga", "N", "Ga", "N", "Ga", "N", "Ga", "N", "Ga", "N", "Al", "N", "Ga", "N", "Ga", "N", "Al", "N", "Ga", "N", "Ga", "N", "Ga", "N", "Ga", "N", "Ga", "N", "Ga", "N", "Ga", "N", "Ga", "N", "Ga", "N", "Ga", "N", "Ga", "N", "Ga", "N", "Al", "N", "Ga", "N", "Ga", "N", "Al", "N", "Ga", "N", "Ga", "N", "Ga", "N", "Ga", "N", "Ga", "N", "Ga", "N", "Ga", "N", "Ga", "N", "Ga", "N", "Ga", "N", "Ga", "N", "Ga", "N"], "positions_A": [[1.29, -0.0, 1.831], [3.244, 0.0, 1.824], [3.881, 1.597, 0.91], [0.655, 1.594, 0.912], [1.292, 4.773, 4.593], [3.244, 4.774, 4.591], [3.881, 6.364, 3.667], [0.656, -0.0, 3.671], [1.294, 3.182, 7.356], [3.246, 3.182, 7.352], [3.883, 4.773, 6.429], [0.656, 4.771, 6.432], [1.294, 1.585, 10.114], [3.246, 1.588, 10.107], [3.885, 3.182, 9.191], [0.659, 3.182, 9.199], [1.291, 3.182, 1.838], [3.242, 3.182, 1.838], [3.881, 4.767, 0.91], [0.655, 4.77, 0.912], [1.292, 1.591, 4.593], [3.244, 1.59, 4.591], [3.882, 3.182, 3.674], [0.653, 3.182, 3.675], [1.294, -0.0, 7.348], [3.246, 0.0, 7.347], [3.883, 1.592, 6.429], [0.656, 1.593, 6.432], [1.294, 4.779, 10.114], [3.246, 4.776, 10.107], [3.886, 6.364, 9.184], [0.655, -0.0, 9.185], [6.474, -0.0, 1.839], [8.427, 0.0, 1.838], [9.063, 1.593, 0.92], [5.833, 1.592, 0.927], [6.473, 4.774, 4.593], [8.426, 4.774, 4.593], [9.065, 6.364, 3.675], [5.833, -0.0, 3.675], [6.475, 3.182, 7.347], [8.428, 3.182, 7.348], [9.066, 4.773, 6.429], [5.835, 4.773, 6.43], [6.476, 1.59, 10.1], [8.43, 1.59, 10.1], [9.067, 3.182, 9.184], [5.838, 3.182, 9.184], [6.473, 3.182, 1.843], [8.425, 3.182, 1.841], [9.063, 4.771, 0.92], [5.833, 4.772, 0.927], [6.473, 1.59, 4.593], [8.426, 1.59, 4.593], [9.064, 3.182, 3.676], [5.834, 3.182, 3.678], [6.475, -0.0, 7.345], [8.427, 0.0, 7.345], [9.066, 1.591, 6.429], [5.835, 1.591, 6.43], [6.476, 4.774, 10.1], [8.43, 4.774, 10.1], [9.066, 6.364, 9.181], [5.837, -0.0, 9.181], [1.299, 0.0, 12.858], [3.203, 0.0, 12.9], [3.872, 1.579, 11.948], [0.673, 1.55, 11.964], [1.3, 4.776, 15.586], [3.259, 4.807, 15.567], [3.866, -0.0, 14.676], [0.666, -0.0, 14.641], [1.29, 3.182, 12.845], [3.24, 3.182, 12.845], [3.872, 4.785, 11.948], [0.673, 4.814, 11.964], [1.3, 1.588, 15.586], [3.259, 1.557, 15.567], [3.881, 3.182, 14.678], [0.653, 3.182, 14.68], [6.461, -0.0, 12.853], [8.412, 6.364, 12.847], [9.073, 1.585, 11.935], [5.826, 1.588, 11.932], [6.461, 4.78, 15.584], [8.42, 4.778, 15.585], [9.072, 6.364, 14.672], [5.769, -0.0, 14.675], [6.472, 3.182, 12.84], [8.43, 3.182, 12.838], [9.073, 4.779, 11.935], [5.826, 4.776, 11.932], [6.461, 1.584, 15.584], [8.42, 1.586, 15.585], [9.061, 3.182, 14.676], [5.835, 3.182, 14.674], [1.297, 3.182, 18.322], [3.202, 3.182, 18.362], [3.871, 4.767, 17.419], [0.672, 4.736, 17.435], [1.299, 1.601, 21.056], [3.258, 1.629, 21.041], [3.863, 3.182, 20.142], [0.665, 3.182, 20.103], [1.288, -0.0, 18.326], [3.237, -0.0, 18.327], [3.871, 1.597, 17.419], [0.672, 1.628, 17.435], [1.299, 4.763, 21.056], [3.258, 4.735, 21.041], [3.879, 6.364, 20.159], [0.652, -0.0, 20.162], [6.461, 3.182, 18.336], [8.412, 3.182, 18.328], [9.07, 4.769, 17.417], [5.825, 4.771, 17.42], [6.458, 1.6, 21.068], [8.416, 1.597, 21.068], [9.072, 3.182, 20.153], [5.765, 3.182, 20.157], [6.47, -0.0, 18.328], [8.429, 0.0, 18.325], [9.07, 1.595, 17.417], [5.825, 1.593, 17.42], [6.458, 4.764, 21.068], [8.416, 4.767, 21.068], [9.059, 6.364, 20.162], [5.832, -0.0, 20.162]]}, "run_times": ["r²SCAN+rVV10 relaxation of a strained layer in VASP, 2 runs (4 to 32 atoms): 87 to 1,357 s each on 16 vCPUs (AMD EPYC, Intel Xeon).", "r²SCAN and HSE06 levels of a strained layer in VASP, 2 runs (4 to 32 atoms): 257 to 2,131 s each on 16 vCPUs (AMD EPYC).", "r²SCAN levels of a strained layer, without and with spin–orbit coupling, in VASP, 2 runs (4 to 32 atoms): 47 to 1,499 s each on 16 vCPUs (AMD EPYC, Intel Xeon).", "r²SCAN relaxation of the superlattice in VASP (128 atoms): 807 s on 60 vCPUs (AMD EPYC)."]}